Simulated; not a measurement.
{"subject": "Segregation of O as an interstitial to the coincidence interface of tetragonal MoSi2(110) with Ru(0001)", "series": ["Guests as interstitials at the coincidence interface of tetragonal MoSi2(110) with Ru(0001), in which the guest changes", "O as an interstitial at the interfaces of MoSi2 (C11b), in which the other material or the faces that meet changes"], "method": "Plane-wave PAW r²SCAN, at a cutoff of 540 eV, with no spin–orbit coupling, zero-point energy or entropy. The periodic cell has 202 sites and one guest for every 1.24 nm² of the interface, 11.9 Å from its images. Its size is fixed, and its second interface, whose atoms are held, is 13.5 Å away across the MoSi2. The learned potential PET-MAD proposed forms at the interface from 66 starts. r²SCAN relaxed 7 of those forms, mostly the likeliest to be lowest. The perfect crystal, in a cell of 81 sites, was searched likewise. The potential also started the guest on the host's sites, with that atom pushed into a hole or onto the face, and in further holes. Forms that DFT found lower from those are included. Throughout, the perfect crystal included, the guest is an added atom. It may prefer another sort of site, which isn't compared here. A guest beside a vacancy wasn't tried, and a large one may lie lower there. Nor was it tried on the sites of the Ru or inside that, where it may lie lower. Relaxations ran to 0.015 eV/Å, looser than the program's default, on 4 k-points with a Gaussian smearing of 0.25 eV. Each energy is a single point on 21 k-points, at a smearing of 0.15 eV, with a search for lower electronic states, extrapolated to no smearing. In those the program solves a few k-points and interpolates to the rest, which isn't its default, and the search's trials take a coarser mesh. The other cells' meshes are about as dense. The other methods are such single points on r²SCAN's lowest structures, scaled to their own volume of MoSi2: PBEsol (510 eV, lengths × 0.9978) and RPBE (510 eV, lengths × 1.0101). Neighbours are an element's atoms up to 1.25 times as far as its nearest. A segregation energy is a form's energy less that of the guest's lowest form in the perfect crystal, so a negative one means that the interface binds it. The perfect crystal's lowest form was also relaxed in r²SCAN in a cell of 432 sites. That changes its lowest energy by -0.08 eV in r²SCAN, -0.08 eV in PBEsol and -0.08 eV in RPBE, and the segregation energies count from there. Whether the guest would dissolve or precipitate isn't tested.", "known_errors": "In our tests on 6 cases at interfaces, twice the area moved the lowest segregation energy by 0.04 eV on average (8% of the mean size, and at most 0.11 eV), and the change in the work of separation by 0.07 eV on average (8% of the mean size, and at most 0.18 eV). Harder searches on other potentials found a form over 0.05 eV lower, in the bulk or at the interface, in none of 20 random cases, and on the faces in 4 of 20. None of those tests had a compound wire or SiO2. An added guest in a conducting compound has many forms. In MoSi2 and WSi2 a defect's energy can converge slowly with the cell's size. So a weak binding's sign may differ at a lower coverage. ", "lab_check": "Too few measurements could be compared to pass or fail our segregation energies at interfaces. Against the only one, a loosely measured enthalpy at Al's interface with Al₂O₃, r²SCAN bound the guest too weakly, by 57% of the measured size.", "clean_interface": {"method": "r²SCAN", "surface_cells_of_wire_and_partner": [7, 19], "angle_between_their_shortest_lattice_vectors_deg": 4.2, "wire_strain_percent": 0, "partner_principal_strains_percent": [1.6, 1.3], "wire_thickness_A": 13.5, "partner_thickness_A": 8.6, "wire_atoms_in_a_full_layer": 21, "wire_atoms_added_at_the_interface": 0, "wires_outer_layers": [{"atoms": 21, "spacing_from_the_partners_first_layer_A": 2.22}], "pairs_across_the_interface": {"Mo-Ru": {"shortest_A": 2.49, "within_3.6_A": {"pairs_per_nm2": 21.8, "mean_A": 2.98}}, "Si-Ru": {"shortest_A": 2.32, "within_3.08_A": {"pairs_per_nm2": 26.6, "mean_A": 2.64}}}, "work_of_separation_J_m2": 4.24, "work_of_parting_one_layer_within_the_wire_J_m2": 3.73, "found_by": "learned potentials' searches over translations and the number of the wire's formula units, with the lowest forms relaxed in r²SCAN. The orientation and termination were chosen, and the interface was kept sharp."}, "in_the_perfect_crystal": [{"form": "interstitial", "r²SCAN": {"nearest_site_of_the_clean_cell_A": 1.65, "guest_to_neighbours_A": {"Si": [1.79, 1.79], "Mo": [2.04, 2.04]}, "guest_Voronoi_volume_A3": 8.7, "largest_move_of_the_host_A": 0.22, "guest_Bader_charge_e": -1.67}}, {"form": "interstitial", "r²SCAN": {"nearest_site_of_the_clean_cell_A": 1.19, "guest_to_neighbours_A": {"Si": [1.6, 1.74], "Mo": [1.98]}, "guest_Voronoi_volume_A3": 9.4, "largest_move_of_the_host_A": 0.45, "guest_Bader_charge_e": -1.73, "above_the_lowest_eV": 0.14}}], "at_the_interface": [{"form": "interstitial, 1.4 Å from the plane", "such_places_per_nm2": 0.81, "r²SCAN": {"nearest_site_of_the_clean_cell_A": 1.38, "guest_to_neighbours_A": {"Si": [1.75, 1.77], "Mo": [2.08, 2.16]}, "guest_Voronoi_volume_A3": 10.2, "largest_move_of_the_host_A": 0.52, "guest_Bader_charge_e": -1.63, "segregation_energy_eV": -1.76}}, {"form": "interstitial, 0.5 Å from the plane, towards the Ru", "such_places_per_nm2": 0.81, "r²SCAN": {"nearest_site_of_the_clean_cell_A": 1.72, "guest_to_neighbours_A": {"Ru": [1.94, 1.95, 1.97], "Mo": [2.03], "Si": [2.39, 2.82, 2.86]}, "guest_Voronoi_volume_A3": 10.0, "largest_move_of_the_host_A": 0.27, "guest_Bader_charge_e": -1.04, "segregation_energy_eV": -1.54}}, {"form": "interstitial, 0.5 Å from the plane, towards the Ru", "such_places_per_nm2": 0.81, "r²SCAN": {"nearest_site_of_the_clean_cell_A": 1.68, "guest_to_neighbours_A": {"Ru": [1.94, 1.95, 1.96], "Mo": [2.01], "Si": [2.46, 2.8, 2.89]}, "guest_Voronoi_volume_A3": 10.0, "largest_move_of_the_host_A": 0.31, "guest_Bader_charge_e": -1.04, "segregation_energy_eV": -1.41}}, {"form": "interstitial, 0.7 Å from the plane", "such_places_per_nm2": 0.81, "r²SCAN": {"nearest_site_of_the_clean_cell_A": 1.26, "guest_to_neighbours_A": {"Si": [1.67, 1.85], "Ru": [2.03], "Mo": [2.12]}, "guest_Voronoi_volume_A3": 10.0, "largest_move_of_the_host_A": 0.49, "guest_Bader_charge_e": -1.58, "segregation_energy_eV": -1.39}}, {"form": "interstitial, 1.5 Å from the plane", "such_places_per_nm2": 0.81, "r²SCAN": {"nearest_site_of_the_clean_cell_A": 1.37, "guest_to_neighbours_A": {"Si": [1.77, 1.79], "Mo": [2.08, 2.32, 2.35]}, "guest_Voronoi_volume_A3": 10.3, "largest_move_of_the_host_A": 0.55, "guest_Bader_charge_e": -1.6, "segregation_energy_eV": -1.26}}, {"form": "interstitial, on the plane", "such_places_per_nm2": 0.81, "r²SCAN": {"nearest_site_of_the_clean_cell_A": 1.6, "guest_to_neighbours_A": {"Si": [1.86], "Ru": [1.99, 2.04, 2.05], "Mo": [2.1]}, "guest_Voronoi_volume_A3": 9.2, "largest_move_of_the_host_A": 0.28, "guest_Bader_charge_e": -1.28, "segregation_energy_eV": -1.16}}], "lowest_form": {"segregation_energy_eV": {"r²SCAN": -1.76, "PBEsol": -1.5, "RPBE": -1.52}, "agreement": "The methods agree on the sign. In r²SCAN, PBEsol and RPBE the interface binds the guest. They span 0.26 eV, or 15% of the largest."}, "cohesion": {"method": "The cell is parted between its two materials by 13 Å of vacuum, with a dipole correction, and relaxed. The change in the work of separation is the guest's energy on the faces less that in its lowest form at the interface (Rice and Wang's measure), so a positive one strengthens it and a negative one embrittles it. This is ideal brittle parting, with no plasticity, and it matters only as far as the guest gathers there. r²SCAN relaxed 3 of the potential's forms on the faces. The two materials stay joined at the cell's second interface.", "lab_check": "This sort missed its lab check, of the sign of a guest's effect on adhesion. With the guest in the lowest form that counted on either face, r²SCAN (in some cases r²SCAN+rVV10) had the right sign in 12 of 13 cases where it lowers a measured adhesion, and in 6 of 11 where it raises one (3 of 11 before we found values on oxides' faces unsound, and stopped counting them). With the guest kept on the wire's face those were 9 of 13 and 9 of 11. Most of the measurements are loose, and a bare face can be far more reactive than a real one.", "with_the_guest_on_the_face_of_the_wire": {"form": "added, 1.1 Å beyond the outermost plane of the face of MoSi2", "r²SCAN": {"guest_to_neighbours_A": {"Si": [1.79, 1.79], "Mo": [2.38, 2.87]}, "largest_move_of_the_host_A": 0.08, "guest_Bader_charge_e": -1.59, "change_in_work_function_eV": 0.11, "segregation_energy_eV": -4.66}, "change_in_work_of_separation_eV_per_guest": {"r²SCAN": -2.89, "PBEsol": -2.87, "RPBE": -2.92}, "at_this_coverage": {"r²SCAN": {"J_m2": -0.37, "percent_of_the_clean_work": -8.8}}, "agreement": "The methods agree on the sign. In r²SCAN, PBEsol and RPBE it lowers the work of separation of the interface. They span 0.05 eV, or 2% of the largest."}, "with_the_guest_on_the_face_of_the_other_material": {"form": "added, 1.1 Å beyond the outermost plane of the face of Ru", "r²SCAN": {"guest_to_neighbours_A": {"Ru": [1.98, 1.99, 1.99]}, "largest_move_of_the_host_A": 0.13, "guest_Bader_charge_e": -0.93, "change_in_work_function_eV": 0.05, "segregation_energy_eV": -4.36}, "change_in_work_of_separation_eV_per_guest": {"r²SCAN": -2.59, "PBEsol": -2.64, "RPBE": -2.58}, "at_this_coverage": {"r²SCAN": {"J_m2": -0.33, "percent_of_the_clean_work": -7.9}}, "agreement": "The methods agree on the sign. In r²SCAN, PBEsol and RPBE it lowers the work of this parting, which isn't the easiest. They span 0.06 eV, or 2% of the largest."}, "notes_on_the_results": {"doubts": ["The clean MoSi2 parts more easily within itself, so this isn't where the joint would break, and its own atoms may also gain by staying on the other face."]}}, "structure": {"about": "The lowest form at the interface, relaxed in r²SCAN, in Å, from the guest outwards. The interface is normal to z.", "cell": [[11.283, 3.918, 0.0], [2.226, 11.755, 0.0], [-0.141, 0.486, 22.089]], "atoms": "O 0.00 0.00 0.00; Si 1.60 -0.05 0.71; Si -0.74 -1.43 0.75; Mo -0.96 1.81 0.36; Mo 0.29 -0.42 -2.10; Si -1.99 0.92 -1.93; Mo 1.51 -2.50 0.24; Si 0.26 2.23 -1.95; Ru -0.56 1.13 2.73; Ru 0.68 -1.34 2.67; Si -3.07 0.18 0.35; Si 1.45 2.76 0.24; Si -1.95 -1.70 -1.95; Si 2.51 0.89 -1.95; Ru -2.12 -1.08 2.60; Ru 2.23 0.97 2.68; Si 0.32 -3.01 -1.99; Si 2.54 -1.72 -1.97; Si -0.74 -3.77 0.12; Mo -3.05 -2.36 0.27; Si 3.72 -1.08 0.17; Mo 3.61 1.49 0.24; Si -3.16 2.89 0.43; Ru 0.92 3.44 2.42; Ru -3.27 1.32 2.48; Si -0.81 4.28 0.35; Si -0.85 -1.05 -4.24; Si 1.40 0.25 -4.24; Ru 3.36 -1.61 2.48; Mo -1.99 3.53 -1.95; Ru -0.95 -3.61 2.53; Mo -0.86 1.57 -4.22; Mo -4.23 -0.41 -1.95; Ru -1.80 3.62 2.45; Mo 2.54 3.53 -1.96; Ru 0.74 0.22 4.75; Ru 1.83 -3.88 2.59; Mo 1.42 -2.36 -4.23; Ru -2.00 0.45 4.72; Si -4.23 2.20 -1.93; Mo -1.97 -4.33 -1.95; Ru -0.82 -2.04 4.68; Si 3.65 -3.69 0.27; Si 0.28 4.82 -1.95; Mo 4.82 -0.41 -1.97; Si -3.12 0.25 -4.20; Si 1.41 2.88 -4.20; Mo 2.57 -4.36 -1.97; Ru -0.46 2.71 4.70; Ru -4.78 -0.93 2.49; Ru 3.69 3.13 2.59; Si -4.22 -3.01 -1.93; Si -5.42 -1.12 0.23; Si 3.65 4.18 0.42; Ru 4.87 0.74 2.61; Ru 1.97 -2.28 4.72; Si 4.76 2.19 -1.97; Si -0.85 -3.67 -4.21; Mo 1.41 5.48 0.27; Ru -3.67 -3.44 2.62; Si 3.69 -1.04 -4.21; Mo -3.10 -2.36 -4.22; Ru 2.25 2.56 4.68; Mo 3.66 1.56 -4.22; Ru 3.49 -0.03 4.66; Si -3.11 -4.92 0.41; Si -3.11 2.88 -4.20; Si -0.88 4.17 -4.20; Ru -3.53 -1.84 4.69; Ru -4.52 3.72 2.42; Ru -3.19 2.91 4.66; Ru 0.39 -4.49 4.66; Mo 0.27 -0.38 -6.48; Si -5.33 -3.72 0.49; Ru -4.72 0.63 4.66; Si 1.43 -4.97 -4.21; Si 3.67 -3.68 -4.20; Ru 2.56 5.65 2.62; Ru -2.33 -4.32 4.65; Si -1.98 0.93 -6.47; Si 0.25 2.22 -6.47; Si -5.35 -1.04 -4.20; Ru -2.48 -5.89 2.55; Si 2.53 6.11 -1.94; Ru 1.11 4.96 4.69; Ru -0.58 1.11 6.81; Ru 0.62 -1.40 6.78; Si 3.65 4.17 -4.20; Si -1.99 -1.70 -6.48; Si 2.54 0.93 -6.47; Ru 4.68 -2.47 4.64; Mo 1.39 5.48 -4.21; Si 4.81 4.81 -1.92; Ru 2.21 0.93 6.70; Si 0.29 -2.99 -6.48; Si 2.53 -1.69 -6.47; Si -3.09 -4.96 -4.21; Ru -2.11 -1.16 6.79; Ru 5.06 2.30 4.66; Si -4.23 -5.63 -1.92; Mo -1.99 3.53 -6.46; Ru 0.93 3.38 6.79; Ru -3.30 1.31 6.77; Si 3.70 6.68 0.47; Ru 3.79 4.74 4.75; Mo -4.24 -0.39 -6.47; Si -5.36 -3.67 -4.21; Ru 3.37 -1.59 6.79; Ru -0.91 -3.62 6.80; Mo 2.53 3.53 -6.46; Ru -1.78 3.59 6.76; Ru 5.17 5.46 2.69; Ru 1.83 -3.84 6.77; Mo -1.97 -4.30 -6.47; Si -4.26 2.22 -6.47; Mo 4.79 -0.39 -6.47; Mo 5.97 5.41 0.30; Ru -5.07 -4.08 4.75; Ru -5.15 -5.60 2.68; Si 0.27 4.85 -6.46; Mo 2.54 -4.30 -6.46; Si -4.22 -2.99 -6.48; Mo -5.37 -6.32 0.29; Si 4.77 2.22 -6.47; Ru 3.75 3.13 6.79; Ru 4.89 0.71 6.76; Ru -4.83 -0.95 6.79; Ru -3.62 -3.40 6.77; Ru 0.83 0.21 8.74; Si -0.87 -1.02 -8.76; Si 1.38 0.28 -8.76; Mo -0.88 1.59 -8.72; Ru -3.89 -6.60 4.67; Ru -4.48 3.80 6.79; Mo 5.92 5.47 -4.21; Mo 1.40 -2.32 -8.73; Ru 2.50 5.71 6.80; Ru -2.04 0.41 9.00; Mo -5.35 -6.27 -4.21; Si 2.50 6.14 -6.47; Ru -2.44 -5.93 6.69; Si 1.41 2.91 -8.70; Ru -0.76 -1.96 9.04; Si -3.13 0.27 -8.75; Ru -0.51 2.66 8.94; Ru 1.93 -2.22 8.88; Si 4.79 4.84 -6.47; Ru 3.44 0.02 8.83; Ru 2.31 2.54 8.84; Si -0.85 -3.64 -8.73; Si 3.66 -1.02 -8.74; Si -4.23 -5.61 -6.46; Mo -3.11 -2.34 -8.73; Mo 3.65 1.57 -8.72; Si -6.47 -6.95 -1.96; Si -3.13 2.89 -8.73; Si -0.87 4.20 -8.74; Ru -3.49 -1.90 8.97; Ru -3.20 2.87 8.87; Ru -4.77 0.70 8.76; Ru 5.38 7.05 4.68; Ru 0.40 -4.46 8.98; Ru -2.37 -4.42 8.75; Si 3.64 -3.65 -8.68; Ru 5.23 5.45 6.70; Si 1.43 -4.94 -8.71; Ru 1.13 4.92 8.84; Ru -5.18 -5.69 6.78; Si -5.36 -1.03 -8.72; Si 3.65 4.20 -8.73; Mo 1.38 5.51 -8.71; Si -3.09 -4.93 -8.76; Ru 5.10 2.20 9.02; Ru 3.75 4.72 8.81; Si -5.37 -3.64 -8.73; Mo 0.21 -0.32 -10.95; Ru -5.02 -4.13 8.87; Si 0.32 2.28 -10.89; Si -2.03 1.05 -11.00; Si -2.15 -1.18 11.01; Si 2.37 1.38 10.97; Si 2.38 -1.15 11.02; Si 0.37 -3.03 -10.99; Si -6.47 -6.91 -6.46; Ru -3.84 -6.58 8.82; Mo -2.02 3.57 -10.93; Mo 2.52 3.57 -10.89; Mo -4.25 -0.41 -10.95; Mo 5.91 5.50 -8.71; Mo -1.94 -4.24 -10.96; Mo 4.78 -0.40 -10.95; Mo -5.35 -6.24 -8.71; Mo 2.54 -4.29 -10.91; Si 4.70 2.34 -10.90; Si 4.75 -2.99 -10.80; Si -4.45 2.74 11.00; Si -4.28 -3.02 -11.01; Si 0.08 5.40 10.97; Ru 5.38 6.97 8.85; Si 2.54 6.07 -10.89; Ru -6.57 -6.38 8.89; Si -4.35 -5.13 11.01; Si 4.68 5.37 10.96"}, "run_times": ["relaxations with the learned potential PET-MAD, which propose the guest's sites, 4 runs (81 to 202 atoms): 119 to 494 s each on 16 vCPUs (AMD EPYC).", "r²SCAN relaxation, 10 runs (81 to 82 atoms): 50 to 176 s each on 8 vCPUs (AMD EPYC).", "r²SCAN single point, with a search for lower electronic states, in the DFT code, 5 runs (81 to 82 atoms): 267 to 437 s each on 8 vCPUs (AMD EPYC).", "PBEsol stresses of the perfect crystal, for its lattice, in the DFT code (3 atoms): 20 s on 16 vCPUs (AMD EPYC).", "PBEsol single point, with a search for lower electronic states, in the DFT code, 4 runs (81 to 82 atoms): 125 to 253 s each on 8 vCPUs (AMD EPYC).", "RPBE stresses of the perfect crystal, for its lattice, in the DFT code (3 atoms): 19 s on 16 vCPUs (AMD EPYC).", "RPBE single point, with a search for lower electronic states, in the DFT code, 4 runs (81 to 82 atoms): 143 to 227 s each on 8 vCPUs (AMD EPYC).", "r²SCAN relaxation, 2 runs (202 atoms): 16 to 19 s each on one H200.", "r²SCAN relaxation, 9 runs (202 to 203 atoms): 303 to 730 s each on 16 vCPUs (AMD EPYC).", "r²SCAN single point, with a search for lower electronic states, in the DFT code, 8 runs (202 to 203 atoms): 51 to 98 s each on one H200.", "r²SCAN relaxation, 6 runs (202 to 433 atoms): 17 to 29 s each on one H100.", "r²SCAN single point, with a search for lower electronic states, in the DFT code, 4 runs (203 to 433 atoms): 55 to 97 s each on one H100.", "PBEsol single point, with a search for lower electronic states, in the DFT code, 4 runs (203 to 433 atoms): 28 to 50 s each on one H100.", "PBEsol single point, with a search for lower electronic states, in the DFT code, 3 runs (202 to 203 atoms): 32 to 48 s each on one H200.", "RPBE single point, with a search for lower electronic states, in the DFT code, 4 runs (203 to 433 atoms): 34 to 55 s each on one H100.", "RPBE single point, with a search for lower electronic states, in the DFT code, 3 runs (202 to 203 atoms): 34 to 51 s each on one H200.", "rev-vdW-DF2 stresses of the perfect crystal, for its lattice, in the DFT code (3 atoms): 36 s on 16 vCPUs (Intel Xeon).", "rev-vdW-DF2 single point, with a search for lower electronic states, in the DFT code, 2 runs (81 to 82 atoms): 183 to 313 s each on 8 vCPUs (AMD EPYC, Intel Xeon).", "rev-vdW-DF2 single point, with a search for lower electronic states, in the DFT code, 2 runs (432 to 433 atoms): 29 to 45 s each on one H100."]}